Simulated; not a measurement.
{"series": "HfO2 with n Al on cation sites and n V on cation sites, in a cell of 32 formula units, stress-free", "what_changes": "the number n", "about": "These values are gathered from the members' own records, and the series may have further members that aren't given here. A pair of members is compared in the methods that have both. The methods disagree on it if two put it in opposite orders, each by more than any stated margin, and it's otherwise too close to tell if one is within that margin. Signs are counted likewise. A percentage is null where the mean size is within the margin. Agreement between methods doesn't show that they're right.", "quantities": [{"quantity": "the monoclinic (P2₁/c) phase's energy over the polar phase's, in meV per formula unit", "methods_and_checks": ["DFT, from structures that the learned potential PET-MAD proposed. Each semilocal functional has its own relaxations, and any other method is a single point on those of r²SCAN+rVV10. The nearest checks against measurements follow, for r²SCAN+rVV10. The tetragonal phase's energy over the monoclinic's at 0 K, against the heats of that change in hot HfO2 and ZrO2: 28% too high on 2 values (mark 30%); the change is 98% off. This missed our marks. Whether the dopants with which one lab found a high remanent polarisation (Y, La, Sr, Ba, Nd, Sm and Er) favour polar over monoclinic HfO2, at 6.25%, more than those with a low one (Al, Ga, In, Mg, Co and Ni): 42 of 42 pairs go the right way. This met our marks. The order within either group wasn't tested. Which way HfO2's phases move with more Y, Sr, Ba, Mg or Ce, against experiment: 5 of 6 go the right way. This met our marks. The wrong one is Mg's."], "members": [{"member": "n = 0 (Hf32O64)", "r²SCAN+rVV10": -44.2, "r²SCAN": -61.7, "PBEsol": -60.8, "LDA": -49.6, "HSE06": -69.3, "RPA@r²SCAN": -45.1}, {"member": "n = 1 (Hf30AlVO64)", "r²SCAN+rVV10": -46.4, "r²SCAN": -61.8, "PBEsol": -61.5, "LDA": -53.7, "HSE06": -69.5}, {"member": "n = 2 (Hf28Al2V2O64)", "r²SCAN": -48.7, "PBEsol": -50.6, "HSE06": -56.6}, {"member": "n = 3 (Hf26Al3V3O64)", "note": "The polar phase isn't kept in r²SCAN.", "r²SCAN+rVV10": -51.8, "PBEsol": -60.7, "LDA": -50.5, "HSE06": -73.5}]}, {"quantity": "the tetragonal (P4₂/nmc) phase's energy over the polar phase's, in meV per formula unit", "methods_and_checks": ["DFT, from structures that the learned potential PET-MAD proposed. Each semilocal functional has its own relaxations, and any other method is a single point on those of r²SCAN+rVV10. The nearest checks against measurements follow, for r²SCAN+rVV10. The tetragonal phase's energy over the monoclinic's at 0 K, against the heats of that change in hot HfO2 and ZrO2: 28% too high on 2 values (mark 30%); the change is 98% off. This missed our marks. Whether the dopants with which one lab found a high remanent polarisation (Y, La, Sr, Ba, Nd, Sm and Er) favour polar over monoclinic HfO2, at 6.25%, more than those with a low one (Al, Ga, In, Mg, Co and Ni): 42 of 42 pairs go the right way. This met our marks. The order within either group wasn't tested. Which way HfO2's phases move with more Y, Sr, Ba, Mg or Ce, against experiment: 5 of 6 go the right way. This met our marks. The wrong one is Mg's."], "members": [{"member": "n = 0 (Hf32O64)", "r²SCAN+rVV10": 81.3, "r²SCAN": 82.7, "PBEsol": 75.3, "LDA": 68.3, "HSE06": 77.2, "RPA@r²SCAN": 74.4}, {"member": "n = 1 (Hf30AlVO64)", "note": "Its own record lists a doubt. The cell that is listed as tetragonal is so only on average. It has distorted with the cell's own period, and only 63% of the Hf and Zr that could have eight bonds keep them. An undistorted tetragonal phase would lie higher.", "r²SCAN+rVV10": 26.8, "r²SCAN": 27.4, "PBEsol": 26.3, "LDA": 23.5, "HSE06": 21.0}, {"member": "n = 2 (Hf28Al2V2O64)", "note": "Its own record lists a doubt. The cell that is listed as tetragonal is so only on average. It has distorted with the cell's own period, and only 57% of the Hf and Zr that could have eight bonds keep them. An undistorted tetragonal phase would lie higher.", "r²SCAN": -13.5, "PBEsol": -14.3, "HSE06": -24.5}, {"member": "n = 3 (Hf26Al3V3O64)", "note": "The polar phase isn't kept in r²SCAN. Its own record lists a doubt. The cell that is listed as tetragonal is so only on average. It has distorted with the cell's own period, and only 31% of the Hf and Zr that could have eight bonds keep them. An undistorted tetragonal phase would lie higher.", "r²SCAN+rVV10": -38.4, "PBEsol": -34.6, "LDA": -31.3, "HSE06": -49.8}]}, {"quantity": "the polar phase's gap, in eV", "methods_and_checks": ["DFT, from structures that the learned potential PET-MAD proposed. Each semilocal functional has its own relaxations, and any other method is a single point on those of r²SCAN+rVV10. The gap counts a defect's level. The nearest checks against measurements follow. The HSE06 gap, against a film of Hf0.5Zr0.5O2: 6% too high on 1 value (mark 10%). This met our marks."], "members": [{"member": "n = 0 (Hf32O64)", "r²SCAN+rVV10": 4.98, "r²SCAN": 4.98, "PBEsol": 4.38, "LDA": 4.37, "HSE06": 6.14, "G₀W₀@r²SCAN": 6.47}, {"member": "n = 1 (Hf30AlVO64)", "r²SCAN+rVV10": 1.88, "r²SCAN": 1.97, "PBEsol": 1.63, "LDA": 1.56, "HSE06": 3.03}, {"member": "n = 2 (Hf28Al2V2O64)", "r²SCAN+rVV10": 2.17, "r²SCAN": 2.24, "PBEsol": 1.92, "LDA": 1.66, "HSE06": 3.34}, {"member": "n = 3 (Hf26Al3V3O64)", "note": "The polar phase isn't kept in r²SCAN.", "r²SCAN+rVV10": 1.98, "PBEsol": 1.75, "LDA": 1.63, "HSE06": 3.12}], "agreement": {"margin": 0.03, "all methods": {"on_each_member's_sign": {"agree": 4, "disagree": 0}, "on_each_pair's_order": {"agree": 5, "disagree": 0, "too_close_to_tell": 1}}, "PBEsol against r²SCAN+rVV10": {"on_each_member's_sign": {"agree": 4, "disagree": 0}, "on_each_pair's_order": {"agree": 6, "disagree": 0}, "mean_difference": -0.333, "mean_absolute_difference_as_percent_of_the_mean_size": 12.1, "mean_absolute_difference_in_changes_between_members_as_percent_of_their_mean_size": 11.7}, "LDA against r²SCAN+rVV10": {"on_each_member's_sign": {"agree": 4, "disagree": 0}, "on_each_pair's_order": {"agree": 5, "disagree": 0, "too_close_to_tell": 1}, "mean_difference": -0.448, "mean_absolute_difference_as_percent_of_the_mean_size": 16.3, "mean_absolute_difference_in_changes_between_members_as_percent_of_their_mean_size": 10.9}, "HSE06 against r²SCAN+rVV10": {"on_each_member's_sign": {"agree": 4, "disagree": 0}, "on_each_pair's_order": {"agree": 6, "disagree": 0}, "mean_difference": 1.15, "mean_absolute_difference_as_percent_of_the_mean_size": 42.0, "mean_absolute_difference_in_changes_between_members_as_percent_of_their_mean_size": 1.1}, "r²SCAN against r²SCAN+rVV10": {"on_each_member's_sign": {"agree": 3, "disagree": 0}, "on_each_pair's_order": {"agree": 3, "disagree": 0}, "mean_difference": 0.0533, "mean_absolute_difference_as_percent_of_the_mean_size": 1.8, "mean_absolute_difference_in_changes_between_members_as_percent_of_their_mean_size": 2.9}}}, {"quantity": "the barrier to uniform reversal by the tetragonal structure, in meV per formula unit", "methods_and_checks": ["DFT, from structures that the learned potential PET-MAD proposed. Each semilocal functional has its own relaxations, and any other method is a single point on those of r²SCAN+rVV10. A barrier is its top over the starting state, so it leaves out the larger climb from any lower structure on the way. Barriers have no measured values. The nearest checks against measurements follow, for r²SCAN+rVV10. The steepest slope of a uniform reversal's energy against its polarisation, on the route where it's least, against the coercive fields along c of (111) HfO2 films with Ce, Y or Zr: 7.7 times as large on 5 values (mark 50%). This missed our marks. Films switch by nuclei and moving walls."], "members": [{"member": "n = 0 (Hf32O64)", "r²SCAN+rVV10": 85.6, "r²SCAN": 84.6, "PBEsol": 79.8, "LDA": 78.9, "HSE06": 80.2, "RPA@r²SCAN": 83.9}, {"member": "n = 1 (Hf30AlVO64)", "r²SCAN+rVV10": 49.3, "r²SCAN": 45.5, "PBEsol": 47.8, "LDA": 51.2, "HSE06": 41.3}, {"member": "n = 2 (Hf28Al2V2O64)", "note": "Its own record lists a doubt. In r²SCAN, the reversed state of the route by the tetragonal structure relaxed to a structure nearer to the Pbcn phase.", "r²SCAN+rVV10": 27.4, "PBEsol": 29.1, "LDA": 40.4, "HSE06": 21.2}, {"member": "n = 3 (Hf26Al3V3O64)", "note": "No value, as the reversed state relaxed to a structure nearer to the Pbcn phase."}], "agreement": {"margin": 2.0, "all methods": {"on_each_member's_sign": {"agree": 3, "disagree": 0}, "on_each_pair's_order": {"agree": 3, "disagree": 0}}, "PBEsol against r²SCAN+rVV10": {"on_each_member's_sign": {"agree": 3, "disagree": 0}, "on_each_pair's_order": {"agree": 3, "disagree": 0}, "mean_difference": -1.87, "mean_absolute_difference_as_percent_of_the_mean_size": 5.5, "mean_absolute_difference_in_changes_between_members_as_percent_of_their_mean_size": 12.9}, "LDA against r²SCAN+rVV10": {"on_each_member's_sign": {"agree": 3, "disagree": 0}, "on_each_pair's_order": {"agree": 3, "disagree": 0}, "mean_difference": 2.73, "mean_absolute_difference_as_percent_of_the_mean_size": 13.3, "mean_absolute_difference_in_changes_between_members_as_percent_of_their_mean_size": 33.8}, "HSE06 against r²SCAN+rVV10": {"on_each_member's_sign": {"agree": 3, "disagree": 0}, "on_each_pair's_order": {"agree": 3, "disagree": 0}, "mean_difference": -6.53, "mean_absolute_difference_as_percent_of_the_mean_size": 12.1, "mean_absolute_difference_in_changes_between_members_as_percent_of_their_mean_size": 4.5}, "r²SCAN against r²SCAN+rVV10": {"on_each_member's_sign": {"agree": 2, "disagree": 0}, "on_each_pair's_order": {"agree": 1, "disagree": 0}, "mean_difference": -2.4, "mean_absolute_difference_as_percent_of_the_mean_size": 3.6, "mean_absolute_difference_in_changes_between_members_as_percent_of_their_mean_size": 7.7}}}, {"quantity": "the barrier to uniform reversal across the cation planes, in meV per formula unit", "methods_and_checks": ["DFT, from structures that the learned potential PET-MAD proposed. Each semilocal functional has its own relaxations, and any other method is a single point on those of r²SCAN+rVV10. A barrier is its top over the starting state, so it leaves out the larger climb from any lower structure on the way. Barriers have no measured values. The nearest checks against measurements follow, for r²SCAN+rVV10. The steepest slope of a uniform reversal's energy against its polarisation, on the route where it's least, against the coercive fields along c of (111) HfO2 films with Ce, Y or Zr: 7.7 times as large on 5 values (mark 50%). This missed our marks. Films switch by nuclei and moving walls."], "members": [{"member": "n = 0 (Hf32O64)", "r²SCAN+rVV10": 167.7, "r²SCAN": 182.0, "PBEsol": 170.5, "LDA": 166.2, "HSE06": 200.1, "RPA@r²SCAN": 180.2}, {"member": "n = 1 (Hf30AlVO64)", "r²SCAN+rVV10": 154.7, "r²SCAN": 171.5, "PBEsol": 155.0, "LDA": 147.2, "HSE06": 189.0}, {"member": "n = 2 (Hf28Al2V2O64)", "r²SCAN+rVV10": 136.1, "r²SCAN": 155.5, "PBEsol": 134.1, "LDA": 129.8, "HSE06": 171.6}, {"member": "n = 3 (Hf26Al3V3O64)", "note": "No value, as the reversed state relaxed to a structure nearer to the Pbcn phase."}], "agreement": {"margin": 2.0, "all methods": {"on_each_member's_sign": {"agree": 3, "disagree": 0}, "on_each_pair's_order": {"agree": 3, "disagree": 0}}, "r²SCAN against r²SCAN+rVV10": {"on_each_member's_sign": {"agree": 3, "disagree": 0}, "on_each_pair's_order": {"agree": 3, "disagree": 0}, "mean_difference": 16.8, "mean_absolute_difference_as_percent_of_the_mean_size": 11.0, "mean_absolute_difference_in_changes_between_members_as_percent_of_their_mean_size": 16.1}, "PBEsol against r²SCAN+rVV10": {"on_each_member's_sign": {"agree": 3, "disagree": 0}, "on_each_pair's_order": {"agree": 3, "disagree": 0}, "mean_difference": 0.367, "mean_absolute_difference_as_percent_of_the_mean_size": 1.1, "mean_absolute_difference_in_changes_between_members_as_percent_of_their_mean_size": 15.2}, "LDA against r²SCAN+rVV10": {"on_each_member's_sign": {"agree": 3, "disagree": 0}, "on_each_pair's_order": {"agree": 3, "disagree": 0}, "mean_difference": -5.1, "mean_absolute_difference_as_percent_of_the_mean_size": 3.3, "mean_absolute_difference_in_changes_between_members_as_percent_of_their_mean_size": 19.0}, "HSE06 against r²SCAN+rVV10": {"on_each_member's_sign": {"agree": 3, "disagree": 0}, "on_each_pair's_order": {"agree": 3, "disagree": 0}, "mean_difference": 34.1, "mean_absolute_difference_as_percent_of_the_mean_size": 22.3, "mean_absolute_difference_in_changes_between_members_as_percent_of_their_mean_size": 9.8}}}, {"quantity": "the barrier on the lowest free path found, in meV per formula unit", "methods_and_checks": ["DFT, from structures that the learned potential PET-MAD proposed. Each semilocal functional has its own relaxations, and any other method is a single point on those of r²SCAN+rVV10. A barrier is its top over the starting state, so it leaves out the larger climb from any lower structure on the way. On a free path the rows of atoms needn't reverse in step, so its barrier depends on the cell's size. The main method is r²SCAN+rVV10. The other methods have only the saddle that is highest in the main one. Barriers have no measured values. The nearest checks against measurements follow, for r²SCAN+rVV10. The steepest slope of a uniform reversal's energy against its polarisation, on the route where it's least, against the coercive fields along c of (111) HfO2 films with Ce, Y or Zr: 7.7 times as large on 5 values (mark 50%). This missed our marks. Films switch by nuclei and moving walls."], "members": [{"member": "n = 0 (Hf32O64)", "r²SCAN+rVV10": 60.9, "r²SCAN": 65.4, "PBEsol": 60.0, "LDA": 59.7}, {"member": "n = 1 (Hf30AlVO64)", "r²SCAN+rVV10": 40.8, "PBEsol": 38.9, "LDA": 38.5}, {"member": "n = 2 (Hf28Al2V2O64)", "note": "Its own record lists a doubt. In PET-MAD the free path passes through a structure 19 meV per formula unit below both polar states. The barrier that is given counts from the start, and the climb out of that structure is larger. The structure found as the free path's top lies no higher than an end of its path in HSE06 (1.6 meV per formula unit), so it's no top there, and isn't given as a barrier.", "r²SCAN+rVV10": 11.4, "r²SCAN": 6.5, "PBEsol": 13.2, "LDA": 21.3}, {"member": "n = 3 (Hf26Al3V3O64)", "note": "No value, for a reason that its own record gives."}]}, {"quantity": "the polarisation that reverses by the tetragonal structure, in μC/cm²", "methods_and_checks": ["DFT, from structures that the learned potential PET-MAD proposed. Each semilocal functional has its own relaxations, and any other method is a single point on those of r²SCAN+rVV10. The nearest checks against measurements follow, for r²SCAN+rVV10. The polarisation by the tetragonal route, against spontaneous ones inferred from Y-doped HfO2 films: 12% off on 3 values (mark 20%). This met our marks. That polarisation, against √3 times the remanent one of (111) HfO2 films with Ce, Y or Zr: 2.1 times as large on 5 values (mark 20%); the changes are 46% off; 2 of 2 go the right way. This missed our marks. A remanent value counts only the part of a film that is polar and switches."], "members": [{"member": "n = 0 (Hf32O64)", "r²SCAN+rVV10": 53.9, "r²SCAN": 52.2, "PBEsol": 54.4, "LDA": 56.9}, {"member": "n = 1 (Hf30AlVO64)", "r²SCAN+rVV10": 48.1, "r²SCAN": 45.0, "PBEsol": 48.9, "LDA": 53.3}, {"member": "n = 2 (Hf28Al2V2O64)", "note": "Its own record lists a doubt. In r²SCAN, the reversed state of the route by the tetragonal structure relaxed to a structure nearer to the Pbcn phase.", "r²SCAN+rVV10": 34.8, "PBEsol": 36.2, "LDA": 51.1}, {"member": "n = 3 (Hf26Al3V3O64)", "note": "No value, as the reversed state relaxed to a structure nearer to the Pbcn phase."}], "agreement": {"margin": 0.3, "all methods": {"on_each_member's_sign": {"agree": 3, "disagree": 0}, "on_each_pair's_order": {"agree": 3, "disagree": 0}}, "PBEsol against r²SCAN+rVV10": {"on_each_member's_sign": {"agree": 3, "disagree": 0}, "on_each_pair's_order": {"agree": 3, "disagree": 0}, "mean_difference": 0.9, "mean_absolute_difference_as_percent_of_the_mean_size": 2.0, "mean_absolute_difference_in_changes_between_members_as_percent_of_their_mean_size": 4.7}, "LDA against r²SCAN+rVV10": {"on_each_member's_sign": {"agree": 3, "disagree": 0}, "on_each_pair's_order": {"agree": 3, "disagree": 0}, "mean_difference": 8.17, "mean_absolute_difference_as_percent_of_the_mean_size": 17.9, "mean_absolute_difference_in_changes_between_members_as_percent_of_their_mean_size": 69.6}, "r²SCAN against r²SCAN+rVV10": {"on_each_member's_sign": {"agree": 2, "disagree": 0}, "on_each_pair's_order": {"agree": 1, "disagree": 0}, "mean_difference": -2.4, "mean_absolute_difference_as_percent_of_the_mean_size": 4.7, "mean_absolute_difference_in_changes_between_members_as_percent_of_their_mean_size": 24.1}}}, {"quantity": "the polarisation that reverses across the cation planes, in μC/cm²", "methods_and_checks": ["DFT, from structures that the learned potential PET-MAD proposed. Each semilocal functional has its own relaxations, and any other method is a single point on those of r²SCAN+rVV10. The nearest checks against measurements follow, for r²SCAN+rVV10. The polarisation by the tetragonal route, against spontaneous ones inferred from Y-doped HfO2 films: 12% off on 3 values (mark 20%). This met our marks. That polarisation, against √3 times the remanent one of (111) HfO2 films with Ce, Y or Zr: 2.1 times as large on 5 values (mark 20%); the changes are 46% off; 2 of 2 go the right way. This missed our marks. A remanent value counts only the part of a film that is polar and switches."], "members": [{"member": "n = 0 (Hf32O64)", "r²SCAN+rVV10": 68.2, "r²SCAN": 69.3, "PBEsol": 67.7, "LDA": 67.4}, {"member": "n = 1 (Hf30AlVO64)", "r²SCAN+rVV10": 74.8, "r²SCAN": 77.0, "PBEsol": 74.1, "LDA": 72.6}, {"member": "n = 2 (Hf28Al2V2O64)", "r²SCAN+rVV10": 90.2, "r²SCAN": 93.3, "PBEsol": 89.0, "LDA": 84.3}, {"member": "n = 3 (Hf26Al3V3O64)", "note": "No value, as the reversed state relaxed to a structure nearer to the Pbcn phase."}], "agreement": {"margin": 0.3, "all methods": {"on_each_member's_sign": {"agree": 3, "disagree": 0}, "on_each_pair's_order": {"agree": 3, "disagree": 0}}, "r²SCAN against r²SCAN+rVV10": {"on_each_member's_sign": {"agree": 3, "disagree": 0}, "on_each_pair's_order": {"agree": 3, "disagree": 0}, "mean_difference": 2.13, "mean_absolute_difference_as_percent_of_the_mean_size": 2.7, "mean_absolute_difference_in_changes_between_members_as_percent_of_their_mean_size": 9.1}, "PBEsol against r²SCAN+rVV10": {"on_each_member's_sign": {"agree": 3, "disagree": 0}, "on_each_pair's_order": {"agree": 3, "disagree": 0}, "mean_difference": -0.8, "mean_absolute_difference_as_percent_of_the_mean_size": 1.0, "mean_absolute_difference_in_changes_between_members_as_percent_of_their_mean_size": 3.2}, "LDA against r²SCAN+rVV10": {"on_each_member's_sign": {"agree": 3, "disagree": 0}, "on_each_pair's_order": {"agree": 3, "disagree": 0}, "mean_difference": -2.97, "mean_absolute_difference_as_percent_of_the_mean_size": 3.8, "mean_absolute_difference_in_changes_between_members_as_percent_of_their_mean_size": 23.2}}}]}